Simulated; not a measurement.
{"formula": "MgSiAs2", "space_group": "I-42d", "property": "band gap under pressure", "method": {"name": "r²SCAN, from cells of slightly less and more volume with the shape and atoms relaxed, at 0 K", "program": "dft", "known_error": "In our tests of r²SCAN on nine mostly stiff crystals without moments, the gap's dE/d ln V was on average 1.0 eV from the measured one and its dE/dP 7 meV per GPa, though a soft crystal's error per GPa can be many times that."}, "notes": ["The remaining notes are on the crystal's structure and ground state.", "The gap in r²SCAN is typically 20 to 30% too narrow, by our tests."], "structure": {"cell": {"a": 5.917, "c": 10.686}, "sites": [["Mg", "4a", 0, 0, 0], ["Si", "4b", 0, 0, 0.5], ["As", "8d", 0.2865, 0.25, 0.125]], "relaxed_in": "r²SCAN", "starting_structure": "a calculated one from the Materials Project"}, "values": {"gap_slope_with_pressure_meV_per_GPa": -42.3, "gap_slope_with_log_volume_eV": 2.76, "least_direct_gap_slope_with_log_volume_eV": 2.76, "hydrostatic_bulk_modulus_GPa": 65.2}, "ground_state": {"method": "r²SCAN", "program": "dft", "energy_above_hull_meV_per_atom": 0, "band_gap_eV": 1.52, "magnetic_order": "none"}, "notes_on_the_results": {"notes": ["With 2% less and more volume (steps of 0.02 in ln V), and the shape and atoms relaxed, the pressure changes by +1.36 and −1.25 GPa, which is a bulk modulus of 65.2 GPa. Each 1% of volume changes a by 0.25% and c by 0.49%.", "The r²SCAN gap changes by −56 meV when squeezed and by +54 meV when stretched, so dE/d ln V is 2.76 eV and dE/dP is −42.3 meV per GPa.", "The gap stays direct, so the least direct gap has nearly the same slope."]}, "run_times": {"this_property": ["r²SCAN relaxation in a fixed cell, 7 runs (8 atoms, 200 k-points): from 11 s (1 step) to 24 s (2 steps) on 4 vCPUs, summing to 2.0 min.", "r²SCAN single point with band energies, 3 runs (8 atoms, 75 k-points, bands at 37 k-points): 12 to 13 s each on 4 vCPUs (AMD EPYC), summing to 38 s.", "Together these used 10 vCPU-minutes."]}}